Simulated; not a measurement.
{"formula": "Sr6Bi2SbN", "space_group": "P2_1/c", "property": "band gap", "method": {"name": "HSE06, without phonons or spin–orbit coupling, but for the values that name the coupling", "program": "dft", "known_error": "In our tests on 56 compounds of Tl, Pb or Bi, HSE06 without spin–orbit coupling missed the measured gap by 0.5 eV on average, and was usually too wide."}, "notes": ["The change that spin–orbit coupling makes to the gap is from HSE06 made self-consistent with it.", "In our tests on 16 gaps under 4 eV, HSE06 with the coupling was 0.2 eV narrower than measured on average, and it can be 1 eV narrower in an ionic crystal."], "structure": {"cell": {"a": 7.754, "b": 8.151, "c": 13.561, "beta": 124.93}, "sites": [["Sr", "4e", 0.1713, 0.1754, 0.4526], ["Sr", "4e", 0.2774, 0.72, 0.4482], ["Sr", "4e", 0.3699, 0.0356, 0.2742], ["Bi", "4e", 0.2321, 0.0634, 0.7497], ["Sb", "2a", 0, 0, 0], ["N", "2d", 0.5, 0, 0.5]], "relaxed_in": "r²SCAN+rVV10", "starting_structure": "a calculated one from the Alexandria database"}, "values": {"band_gap_eV": 0.91, "gap_type": "direct", "valence_top_at": "Γ", "conduction_bottom_at": "Γ", "least_direct_gap_eV": 0.91, "band_gap_with_spin_orbit_eV": 0.68, "least_direct_gap_with_spin_orbit_eV": 0.68}, "ground_state": {"method": "r²SCAN+rVV10", "program": "dft", "energy_above_hull_meV_per_atom": 116, "band_gap_eV": 0.81, "band_gap_with_spin_orbit_eV": 0.64, "magnetic_order": "none"}, "notes_on_the_results": {"notes": ["The coupling changes the ground state's gap by at most a third, and on average narrows its direct gaps by under a third of the least one, so the bands are taken not to be inverted by it."]}, "run_times": {"this_property": ["HSE06 single point with band energies, 2 runs (20 atoms, 18 k-points, bands at 7 k-points): 29 to 32 s each on 32 vCPUs (AMD EPYC).", "HSE06 single point with band energies (20 atoms, 8 k-points, bands at 5 k-points): 32 s on 16 vCPUs (AMD EPYC).", "HSE06+SOC single point (20 atoms, 18 k-points): 2.6 min on 32 vCPUs (AMD EPYC).", "Together these used 2.1 vCPU-hours."]}}